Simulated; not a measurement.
{"formula": "Cs3Fe2Cl9", "space_group": "P-3m1", "property": "magnetic ordering temperature, exchange couplings and magnons", "method": {"name": "r²SCAN+U+rVV10 (U = 2.5 eV on Fe) fit to collinear orders' energies, with a classical Monte Carlo", "program": "The DFT code and UppASD 6.0.2", "known_error": "On oxides and fluorides with a U it was mostly too low, and came within a quarter of the measured ordering temperature for 7 of 9 in our first test but only 1 of 11 in a second, where it gave 0.1 to 2 times the measured one, and it was far too high for a ferromagnetic iodide."}, "notes": ["The couplings are from the energies of collinear orders, with the relaxed crystal held. 12 runs were made, in cells of up to 28 atoms. The k-meshes have 16 to 36 points.", "The magnons are from linear spin-wave theory without anisotropy.", "The Curie–Weiss temperature is much rougher than an ordering temperature, and can have the wrong sign where couplings compete.", "A coupling's neighbours are the number of such pairs that an atom of its first site has, on average.", "With the same couplings, quantum spins S would have mean-field and Curie–Weiss temperatures (S + 1)/S times as large as these classical ones.", "With a U the couplings and magnons may still be too strong. Classical spins order too low, which can hide that in the temperature.", "The remaining notes are on the crystal's structure and ground state.", "A real form can lie above another if it is made at high pressure or temperature. DFT can also misrank two forms, as r²SCAN puts rutile above anatase, and hcp Co above bcc.", "In our tests on five chlorides and bromides, the gap in r²SCAN with a U was up to 1.5 eV too narrow.", "r²SCAN+U+rVV10 can choose the wrong magnetic order, or give one to a crystal that really has none."], "values": {"neel_temperature_K": 100, "mean_field_temperature_K": 218, "curie_weiss_temperature_K": -278, "model_keeps_the_order": true, "magnon_bandwidth_meV": 21, "fastest_magnon_speed_km_per_s": 9.0, "slowest_magnon_speed_km_per_s": 5.8, "mean_spins_with_what_they_induce_μB": {"Fe": 5.0}, "chief_couplings": [{"pair": "Fe–Fe", "distance_Å": 5.19, "neighbours": 3, "spins": "opposed", "J_meV": -20.7}, {"pair": "Fe–Fe", "distance_Å": 6.97, "neighbours": 3, "spins": "opposed", "J_meV": -0.7}, {"pair": "Fe–Fe", "distance_Å": 7.1, "neighbours": 6, "spins": "parallel", "J_meV": -1.3}, {"pair": "Fe–Fe", "distance_Å": 8.82, "neighbours": 2, "spins": "parallel", "J_meV": -0.08}]}, "measured": ["Measured on Cs3Fe2Cl9 (P63/mmc): Néel temperature 5.4 K (roughly, by neutron diffraction, on a powder)."], "structure": {"cell": {"a": 7.1, "c": 8.819}, "sites": [["Cs", "1a", 0, 0, 0], ["Cs", "2d", "1/3", "2/3", 0.3394], ["Fe", "2d", "1/3", "2/3", 0.8194], ["Cl", "3e", 0.5, 0, 0], ["Cl", "6i", 0.1747, 0.8253, 0.684]], "relaxed_in": "r²SCAN+U+rVV10 (U = 2.5 eV on Fe)", "starting_structure": "a calculated one from the Materials Project"}, "ground_state": {"method": "r²SCAN+U+rVV10", "program": "dft", "energy_above_hull_meV_per_atom": 29, "magnetic_order": "antiferromagnetic"}, "notes_on_the_results": {"notes": ["They are fitted to E = −Σ J e·e over pairs of unit vectors, so a positive J favours parallel spins. There are 5 couplings, out to 8.8 Å, which take in those of longer bonds. Of the couplings, 1 is too small to tell from none, and taken as none. The fit misses the energies by 0.06 meV per spin, where those energies span 64 meV per spin.", "All of one atom's couplings add up to: Fe +56.3 meV. In such a sum each counts as positive where it favours this order. In the model, parallel spins lie 64 meV per spin above this order, with the structure held.", "In the model this order is stable against every small turn, so no spiral, canting or other order lies lower.", "The remaining notes are on the crystal's structure and ground state.", "The crystal lies 29 meV per atom above another structure of this formula, a measured one (COD 4031468) in space group P6_3/mmc."]}, "run_times": {"this_property": ["r²SCAN+U+rVV10 single point, 2 runs (14 atoms, 36 k-points, spin-polarised): 15 to 16 s each on 4 vCPUs (AMD EPYC).", "r²SCAN+U+rVV10 single point, 10 runs (28 atoms, spin-polarised): from 11 s (36 k-points) to 19 s (18 k-points) on 16 vCPUs (AMD EPYC), summing to 2.4 min.", "UppASD, classical Heisenberg Monte Carlo temperature scan with the model's ground state and spin waves (2 spins and 14 couplings per cell, supercells of some thousands of spins): 16 s on 16 vCPUs (AMD EPYC).", "Together these used 45 vCPU-minutes."]}}